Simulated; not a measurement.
{"formula": "TlYBi2O6", "space_group": "R3", "property": "band gap", "method": {"name": "HSE06, without phonons or spin–orbit coupling, but for the values that name the coupling", "program": "dft", "known_error": "In our tests on 150 semiconductors to which it gave 1 to 4 eV, HSE06 missed the measured gap by 0.3 eV on average, and was up to about 1 eV too narrow in ionic ones."}, "notes": ["HSE06's band edges were sought on its k-mesh, at points where the ground state's bands lie at or near their edges, and where its own levels pointed to a narrower gap. So a place that symmetry doesn't fix is usually taken from those bands, and is only rough.", "The change that spin–orbit coupling makes to the gap is from HSE06 made self-consistent with it.", "In our tests on 16 gaps under 4 eV, HSE06 with the coupling was 0.2 eV narrower than measured on average, and it can be 1 eV narrower in an ionic crystal.", "Coordinates of k are in the reciprocal axes of the conventional cell."], "structure": {"cell": {"a": 6.032, "c": 14.956}, "sites": [["Tl", "3a", 0, 0, 0], ["Y", "3a", 0, 0, 0.4964], ["Bi", "3a", 0, 0, 0.2796], ["Bi", "3a", 0, 0, 0.7843], ["O", "9b", 0.0817, 0.7067, 0.5502], ["O", "9b", 0.0872, 0.3786, 0.0504]], "relaxed_in": "r²SCAN", "starting_structure": "a calculated one from the Alexandria database"}, "values": {"band_gap_eV": 3.63, "gap_type": "indirect", "valence_top_at": "zone-boundary point k = (0, 0, 1.5)", "conduction_bottom_at": "zone-boundary point k = (0, 0.5, 1)", "least_direct_gap_eV": 3.81, "least_direct_gap_at": "near k = (0, 0.25, 1.14)", "band_gap_with_spin_orbit_eV": 3.5, "least_direct_gap_with_spin_orbit_eV": 3.63}, "ground_state": {"method": "r²SCAN", "program": "dft", "energy_above_hull_meV_per_atom": 62, "band_gap_eV": 2.8, "band_gap_with_spin_orbit_eV": 2.7, "magnetic_order": "none"}, "run_times": {"this_property": ["HSE06 single point with band energies, 2 runs (10 atoms): 18 s (3×3×3 k-mesh, bands at 3 k-points) and 38 s (4×4×4 k-mesh, bands at 2 k-points) on 16 vCPUs (Intel Xeon).", "HSE06+SOC single point with band energies (10 atoms, 3×3×3 k-mesh, bands at 3 k-points): 2.4 min on 16 vCPUs (Intel Xeon).", "Together these used 54 vCPU-minutes."]}}